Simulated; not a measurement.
{"formula": "Sc2AuAl", "space_group": "P4/mmm", "property": "orbital make-up of the electronic states", "method": {"name": "r²SCAN, with Löwdin's projections of the states", "program": "our DFT code", "known_error": "In our tests on 61 crystals, our DFT code and VASP agreed within 0.05 eV on a centre and 1 point on a share nine times in ten, but another choice of orbitals often changes a share by 10 to 60% of itself, and typically moves a centre by 0.1 eV, or by 0.3 for an early metal's d and 0.7 for a metal's p."}, "notes": ["Our DFT code projects the states on free atoms' orbitals, made orthogonal by Löwdin's method, and our own script averages over energy, so counts and shares are approximate.", "A shell's centre is the mean energy of the middle 80% of its filled states, over all its element's atoms, and its marks are the means around their 10% and 90% points. Its count includes its share of the bonds, so a formally empty shell has one too.", "Energies are from the Fermi level, and states are counted down to −12 eV, or −17 for Sc 3d and Al 3p. A shell may have gaps between its marks, so its centre is a mean and needn't be a level. Weight in a distant band can pull a mark far out, and the centre too.", "Densities of states are of both spins, and are converged to about 5%, except beside narrow peaks and in dips. Those at the Fermi level are averaged over about 0.1 eV, so beside a steep edge they take in its tail.", "The rest of the states lies in shells that aren't named, such as most elements' outer s, or in no orbital, as between the atoms. Most metals' empty p shells aren't projected on, so their neighbours' counts and shares take in part of that weight.", "The d shell of Sc is wide enough to take in part of the neighbours' states, so its weight in the filled states and at the Fermi level can be too high.", "These states are calculated without spin–orbit coupling, which would split Au 5d."], "structure": {"cell": {"a": 4.554, "c": 3.726}, "sites": [["Sc", "2e", 0, 0.5, 0.5], ["Au", "1a", 0, 0, 0], ["Al", "1c", 0.5, 0.5, 0]], "relaxed_in": "r²SCAN", "starting_structure": "a calculated one from the Alexandria database"}, "values": {"filled_shells": {"Sc 3d": {"electrons_per_atom": 1.9, "centre_eV": -2.17, "lower_mark_eV": -5.6, "upper_mark_eV": -0.3}, "Au 5d": {"electrons_per_atom": 9.5, "centre_eV": -5.32, "lower_mark_eV": -5.9, "upper_mark_eV": -4.4}, "Al 3p": {"electrons_per_atom": 2.6, "centre_eV": -2.62, "lower_mark_eV": -5.8, "upper_mark_eV": -0.7}}, "states_at_the_fermi_level_per_eV_per_atom": 0.52, "mean_states_per_eV_per_atom_in_ranges_from_the_fermi_level": {"−1.5 to 0 eV": 0.53, "−0.3 to 0 eV": 0.42, "0 to 0.3 eV": 1.03, "0 to 1.5 eV": 1.0}, "shares_at_the_fermi_level_percent": {"Sc 3d": 68, "Al 3p": 13, "Au 5d": 6, "the rest": 12}, "states_at_the_fermi_level_per_eV_per_atom_of_its_element": {"Sc 3d": 0.72, "Au 5d": 0.13, "Al 3p": 0.28}}, "ground_state": {"method": "r²SCAN", "program": "our DFT code", "energy_above_hull_meV_per_atom": 60, "magnetic_order": "none"}, "notes_on_the_results": {"notes": ["Within 1.5 eV of the Fermi level the density of states, per eV and atom and averaged over about 0.1 eV, is highest (1.40) at +0.30 eV. It stays above half of that from +0.08 to +0.93 eV. Within 1.5 eV of the Fermi level it is lowest (0.40) at −0.15 eV."]}, "run_times": {"this_property": ["Our DFT code, r²SCAN single point with density of states (4 atoms, 640 k-points, 4,050-point k-mesh for the density of states): 26 s on 4 vCPUs (Intel Xeon)."]}}